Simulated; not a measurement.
{"formula": "NH4In(C2O4)2·2H2O", "space_group": "P6_222", "property": "Raman spectrum", "method": {"name": "harmonic modes at Γ, from force constants by displacements in r²SCAN+rVV10, and Born charges and Raman tensors by perturbation theory in r²SCAN, with Placzek's formula for a powder's areas at 532 nm and 300 K, off resonance", "program": "The DFT code, with our own scripts for the modes, their symmetries and their areas", "known_error": "In our tests on 40 insulators, half of 110 measured Raman lines were met within 1.4%, and nine in ten within 7%; the line of largest area was the one that is measured strongest in 8 of 10 crystals (whose spectra we took from memory), and no efficiency was set against a measured one."}, "notes": ["Strongest means of largest area. Widths aren't calculated, and a narrow line may stand taller.", "Only a few kinds of bond are examined in naming a mode's motion, so it may also stretch others.", "Stability away from Γ wasn't calculated.", "The remaining notes are on the crystal's structure and ground state.", "The gap in r²SCAN+rVV10 is typically 20 to 30% too narrow, by our tests."], "caution": "Some of these results are doubtful; see the notes after them.", "values": {"lines_allowed_by_symmetry": 86, "strongest_line_cm-1": 3567, "strongest_line_percent_of_area": 13, "strongest_line_efficiency_1e-9_per_cm_per_sr": 38, "total_efficiency_1e-9_per_cm_per_sr": 280, "lines": [{"frequency_cm-1": 60, "symmetry": "E1", "area_percent_of_strongest": "<1", "kinetic_energy_and_motion": "O 54%, N 26%"}, {"frequency_cm-1": 75, "symmetry": "E1", "area_percent_of_strongest": "<1", "kinetic_energy_and_motion": "O 56%, In 16%, C 16%"}, {"frequency_cm-1": 75, "symmetry": "E2", "area_percent_of_strongest": 7, "kinetic_energy_and_motion": "O 84%; turns C₂O₄ groups"}, {"frequency_cm-1": 101, "symmetry": "E1", "area_percent_of_strongest": "<1", "kinetic_energy_and_motion": "O 73%"}, {"frequency_cm-1": 103, "symmetry": "E2", "area_percent_of_strongest": "<1", "kinetic_energy_and_motion": "O 68%, N 17%"}, {"frequency_cm-1": 105, "symmetry": "E2", "area_percent_of_strongest": 2, "kinetic_energy_and_motion": "O 69%, C 18%"}, {"frequency_cm-1": 113, "symmetry": "E1", "area_percent_of_strongest": 13, "kinetic_energy_and_motion": "O 77%"}, {"frequency_cm-1": 127, "symmetry": "A1", "area_percent_of_strongest": 1, "kinetic_energy_and_motion": "O 74%, C 26%; shifts C₂O₄ groups"}, {"frequency_cm-1": 133, "symmetry": "E2", "area_percent_of_strongest": 8, "kinetic_energy_and_motion": "O 54%, In 33%"}, {"frequency_cm-1": 141, "symmetry": "E1", "area_percent_of_strongest": 3, "kinetic_energy_and_motion": "O 56%, In 31%"}, {"frequency_cm-1": 146, "symmetry": "E2", "area_percent_of_strongest": "<1", "kinetic_energy_and_motion": "O 77%; bends C₂O₄ groups"}, {"frequency_cm-1": 159, "symmetry": "E2", "area_percent_of_strongest": 2, "kinetic_energy_and_motion": "O 78%; shifts H₂O groups"}, {"frequency_cm-1": 174, "symmetry": "A1", "area_percent_of_strongest": 7, "kinetic_energy_and_motion": "O 96%; bends C₂O₄ groups"}, {"frequency_cm-1": 177, "symmetry": "E1", "area_percent_of_strongest": "<1", "kinetic_energy_and_motion": "O 64%, In 26%"}, {"frequency_cm-1": 185, "symmetry": "E1", "area_percent_of_strongest": 7, "kinetic_energy_and_motion": "O 80%"}, {"frequency_cm-1": 188, "symmetry": "E2", "area_percent_of_strongest": 12, "kinetic_energy_and_motion": "O 82%; shifts H₂O groups"}, {"frequency_cm-1": 199, "symmetry": "E2", "area_percent_of_strongest": 34, "kinetic_energy_and_motion": "O 80%, C 16%"}, {"frequency_cm-1": 202, "symmetry": "E1", "area_percent_of_strongest": 1, "kinetic_energy_and_motion": "N 53%, O 27%, H 19%; shifts NH₄ groups"}, {"frequency_cm-1": 208, "symmetry": "E1", "area_percent_of_strongest": "<1", "kinetic_energy_and_motion": "O 71%, In 21%"}, {"frequency_cm-1": 211, "symmetry": "A1", "area_percent_of_strongest": 2, "kinetic_energy_and_motion": "O 89%; shifts H₂O groups"}, {"frequency_cm-1": 213, "symmetry": "E2", "area_percent_of_strongest": 12, "kinetic_energy_and_motion": "O 55%, In 22%"}, {"frequency_cm-1": 223, "symmetry": "E1", "area_percent_of_strongest": 19, "kinetic_energy_and_motion": "O 60%, In 24%; stretches In–O"}, {"frequency_cm-1": 223, "symmetry": "E2", "area_percent_of_strongest": 8, "kinetic_energy_and_motion": "O 55%, H 24%"}, {"frequency_cm-1": 239, "symmetry": "E1", "area_percent_of_strongest": 3, "kinetic_energy_and_motion": "O 79%"}, {"frequency_cm-1": 253, "symmetry": "E1", "area_percent_of_strongest": 1, "kinetic_energy_and_motion": "O 47%, N 32%, H 20%"}, {"frequency_cm-1": 254, "symmetry": "E2", "area_percent_of_strongest": "<1", "kinetic_energy_and_motion": "O 73%, H 16%; turns C₂O₄ groups"}, {"frequency_cm-1": 272, "symmetry": "A1", "area_percent_of_strongest": 18, "kinetic_energy_and_motion": "O 98%; turns C₂O₄ groups"}, {"frequency_cm-1": 301, "symmetry": "E1", "area_percent_of_strongest": 5, "kinetic_energy_and_motion": "O 72%, In 16%; turns C₂O₄ groups"}, {"frequency_cm-1": 316, "symmetry": "E2", "area_percent_of_strongest": 11, "kinetic_energy_and_motion": "H 52%, N 25%, O 21%"}, {"frequency_cm-1": 327, "symmetry": "E2", "area_percent_of_strongest": 4, "kinetic_energy_and_motion": "O 64%, C 22%; shifts C₂O₄ groups"}, {"frequency_cm-1": 385, "symmetry": "E1", "area_percent_of_strongest": 1, "kinetic_energy_and_motion": "H 91%; turns NH₄ groups"}, {"frequency_cm-1": 428, "symmetry": "E1", "area_percent_of_strongest": "<1", "kinetic_energy_and_motion": "O 94%; bends C₂O₄ groups"}, {"frequency_cm-1": 442, "symmetry": "E2", "area_percent_of_strongest": "<1", "kinetic_energy_and_motion": "O 95%; bends C₂O₄ groups"}, {"frequency_cm-1": 454, "symmetry": "E1", "area_percent_of_strongest": "<1", "kinetic_energy_and_motion": "H 97%; turns NH₄ groups"}, {"frequency_cm-1": 470, "symmetry": "E1", "area_percent_of_strongest": "<1", "kinetic_energy_and_motion": "C 65%, O 32%; bends C₂O₄ groups"}, {"frequency_cm-1": 471, "symmetry": "E2", "area_percent_of_strongest": "<1", "kinetic_energy_and_motion": "C 60%, O 34%; bends C₂O₄ groups"}, {"frequency_cm-1": 520, "symmetry": "E1", "area_percent_of_strongest": "<1", "kinetic_energy_and_motion": "O 82%; bends C₂O₄ groups"}, {"frequency_cm-1": 530, "symmetry": "E2", "area_percent_of_strongest": 3, "kinetic_energy_and_motion": "O 89%; bends C₂O₄ groups"}, {"frequency_cm-1": 535, "symmetry": "A1", "area_percent_of_strongest": 93, "kinetic_energy_and_motion": "O 90%; bends C₂O₄ groups"}, {"frequency_cm-1": 557, "symmetry": "E2", "area_percent_of_strongest": "<1", "kinetic_energy_and_motion": "H 90%; turns H₂O groups"}, {"frequency_cm-1": 569, "symmetry": "E1", "area_percent_of_strongest": "<1", "kinetic_energy_and_motion": "H 86%; turns H₂O groups"}, {"frequency_cm-1": 611, "symmetry": "E2", "area_percent_of_strongest": 8, "kinetic_energy_and_motion": "O 80%, C 19%; bends C₂O₄ groups"}, {"frequency_cm-1": 619, "symmetry": "E1", "area_percent_of_strongest": 2, "kinetic_energy_and_motion": "O 79%, C 20%; bends C₂O₄ groups"}, {"frequency_cm-1": 635, "symmetry": "E1", "area_percent_of_strongest": 4, "kinetic_energy_and_motion": "H 91%; turns H₂O groups"}, {"frequency_cm-1": 665, "symmetry": "E2", "area_percent_of_strongest": 1, "kinetic_energy_and_motion": "H 90%; turns H₂O groups"}, {"frequency_cm-1": 687, "symmetry": "A1", "area_percent_of_strongest": "<1", "kinetic_energy_and_motion": "H 96%; turns H₂O groups"}, {"frequency_cm-1": 691, "symmetry": "E2", "area_percent_of_strongest": "<1", "kinetic_energy_and_motion": "H 96%; turns H₂O groups"}, {"frequency_cm-1": 702, "symmetry": "E1", "area_percent_of_strongest": "<1", "kinetic_energy_and_motion": "H 98%; turns H₂O groups"}, {"frequency_cm-1": 805, "symmetry": "E2", "area_percent_of_strongest": "<1", "kinetic_energy_and_motion": "O 74%, C 24%; bends C₂O₄ groups"}, {"frequency_cm-1": 809, "symmetry": "A1", "area_percent_of_strongest": 3, "kinetic_energy_and_motion": "O 73%, C 24%; bends C₂O₄ groups"}, {"frequency_cm-1": 812, "symmetry": "E1", "area_percent_of_strongest": 1, "kinetic_energy_and_motion": "O 74%, C 25%; bends C₂O₄ groups"}, {"frequency_cm-1": 851, "symmetry": "E2", "area_percent_of_strongest": "<1", "kinetic_energy_and_motion": "C 89%; bends C₂O₄ groups"}, {"frequency_cm-1": 853, "symmetry": "E1", "area_percent_of_strongest": "<1", "kinetic_energy_and_motion": "C 88%; bends C₂O₄ groups"}, {"frequency_cm-1": 924, "symmetry": "E1", "area_percent_of_strongest": "<1", "kinetic_energy_and_motion": "O 73%, C 26%; stretches C–C"}, {"frequency_cm-1": 926, "symmetry": "E2", "area_percent_of_strongest": "<1", "kinetic_energy_and_motion": "O 73%, C 26%; stretches C–C"}, {"frequency_cm-1": 930, "symmetry": "A1", "area_percent_of_strongest": "<1", "kinetic_energy_and_motion": "O 73%, C 27%; stretches C–C"}, {"frequency_cm-1": 1358, "symmetry": "E2", "area_percent_of_strongest": "<1", "kinetic_energy_and_motion": "O 56%, C 44%; stretches C–O symmetrically"}, {"frequency_cm-1": 1361, "symmetry": "A1", "area_percent_of_strongest": 2, "kinetic_energy_and_motion": "O 56%, C 44%; stretches C–O symmetrically"}, {"frequency_cm-1": 1374, "symmetry": "E1", "area_percent_of_strongest": "<1", "kinetic_energy_and_motion": "O 54%, C 42%; stretches C–O symmetrically"}, {"frequency_cm-1": 1424, "symmetry": "E1", "area_percent_of_strongest": 3, "kinetic_energy_and_motion": "H 86%; bends NH₄ groups"}, {"frequency_cm-1": 1481, "symmetry": "E1", "area_percent_of_strongest": 45, "kinetic_energy_and_motion": "C 62%, O 37%; stretches C–O symmetrically"}, {"frequency_cm-1": 1483, "symmetry": "E2", "area_percent_of_strongest": 24, "kinetic_energy_and_motion": "C 63%, O 37%; stretches C–O symmetrically"}, {"frequency_cm-1": 1487, "symmetry": "A1", "area_percent_of_strongest": 92, "kinetic_energy_and_motion": "C 62%, O 38%; stretches C–O symmetrically"}, {"frequency_cm-1": 1493, "symmetry": "E1", "area_percent_of_strongest": "<1", "kinetic_energy_and_motion": "H 85%; bends NH₄ groups"}, {"frequency_cm-1": 1526, "symmetry": "E2", "area_percent_of_strongest": "<1", "kinetic_energy_and_motion": "H 87%; bends NH₄ groups"}, {"frequency_cm-1": 1611, "symmetry": "E1", "area_percent_of_strongest": "<1", "kinetic_energy_and_motion": "H 83%; bends H₂O groups"}, {"frequency_cm-1": 1628, "symmetry": "A1", "area_percent_of_strongest": "<1", "kinetic_energy_and_motion": "H 94%; bends H₂O groups"}, {"frequency_cm-1": 1637, "symmetry": "E2", "area_percent_of_strongest": "<1", "kinetic_energy_and_motion": "H 62%, C 27%"}, {"frequency_cm-1": 1643, "symmetry": "E1", "area_percent_of_strongest": "<1", "kinetic_energy_and_motion": "C 70%, O 29%; stretches C–O antisymmetrically"}, {"frequency_cm-1": 1644, "symmetry": "E2", "area_percent_of_strongest": 1, "kinetic_energy_and_motion": "C 44%, H 40%, O 16%; stretches C–O antisymmetrically"}, {"frequency_cm-1": 1682, "symmetry": "E2", "area_percent_of_strongest": 3, "kinetic_energy_and_motion": "H 64%, C 25%; bends NH₄ groups"}, {"frequency_cm-1": 1685, "symmetry": "E1", "area_percent_of_strongest": "<1", "kinetic_energy_and_motion": "C 67%, O 23%; stretches C–O antisymmetrically"}, {"frequency_cm-1": 1711, "symmetry": "A1", "area_percent_of_strongest": "<1", "kinetic_energy_and_motion": "H 99%; bends NH₄ groups"}, {"frequency_cm-1": 1747, "symmetry": "E2", "area_percent_of_strongest": "<1", "kinetic_energy_and_motion": "C 47%, H 31%, O 22%; stretches C–O antisymmetrically"}, {"frequency_cm-1": 1765, "symmetry": "E2", "area_percent_of_strongest": "<1", "kinetic_energy_and_motion": "H 97%; bends NH₄ groups"}, {"frequency_cm-1": 1798, "symmetry": "A1", "area_percent_of_strongest": "<1", "kinetic_energy_and_motion": "H 100%; bends NH₄ groups"}, {"frequency_cm-1": 3250, "symmetry": "E2", "area_percent_of_strongest": "<1", "kinetic_energy_and_motion": "H 100%; stretches N–H symmetrically"}, {"frequency_cm-1": 3260, "symmetry": "A1", "area_percent_of_strongest": 62, "kinetic_energy_and_motion": "H 100%; stretches N–H symmetrically"}, {"frequency_cm-1": 3284, "symmetry": "E1", "area_percent_of_strongest": 35, "kinetic_energy_and_motion": "H 91%; stretches N–H antisymmetrically"}, {"frequency_cm-1": 3319, "symmetry": "E2", "area_percent_of_strongest": 4, "kinetic_energy_and_motion": "H 92%; stretches N–H antisymmetrically"}, {"frequency_cm-1": 3323, "symmetry": "E1", "area_percent_of_strongest": "<1", "kinetic_energy_and_motion": "H 92%; stretches N–H antisymmetrically"}, {"frequency_cm-1": 3559, "symmetry": "E1", "area_percent_of_strongest": 2, "kinetic_energy_and_motion": "H 96%; stretches O–H symmetrically"}, {"frequency_cm-1": 3563, "symmetry": "E2", "area_percent_of_strongest": 8, "kinetic_energy_and_motion": "H 96%; stretches O–H symmetrically"}, {"frequency_cm-1": 3567, "symmetry": "A1", "area_percent_of_strongest": 100, "kinetic_energy_and_motion": "H 96%; stretches O–H symmetrically"}, {"frequency_cm-1": 3610, "symmetry": "E2", "area_percent_of_strongest": 48, "kinetic_energy_and_motion": "H 92%; stretches O–H antisymmetrically"}, {"frequency_cm-1": 3623, "symmetry": "E1", "area_percent_of_strongest": 2, "kinetic_energy_and_motion": "H 92%; stretches O–H antisymmetrically"}], "optical_modes_by_where_symmetry_allows_them": {"Raman": "15A1 + 35E2", "infrared": "19A2", "Raman and infrared": "36E1", "neither Raman nor infrared": "19B1 + 18B2"}, "mean_electronic_permittivity": 2.3}, "structure": {"cell": {"a": 8.958, "c": 11.408}, "sites": [["N", "3a", 0, 0, 0], ["H", "12k", 0.026, 0.1038, 0.281], ["H", "12k", 0.0997, 0.3585, 0.1787], ["In", "3c", 0.5, 0, 0], ["C", "6j", 0.2103, 0.4206, 0.5], ["C", "6j", 0.3099, 0.6198, 0.5], ["O", "6h", 0.2445, 0, 0.5], ["O", "12k", 0.0772, 0.3454, 0.5614], ["O", "12k", 0.2435, 0.5516, 0.7769]], "relaxed_in": "r²SCAN+rVV10", "starting_structure": "a calculated one from the Materials Project"}, "ground_state": {"method": "r²SCAN+rVV10", "program": "dft", "energy_above_hull_meV_per_atom": 42, "magnetic_order": "none"}, "notes_on_the_results": {"notes": ["The line at 535 cm⁻¹ is 93% as strong as the strongest, so a small error could make them change places.", "In the vibration at 3567 cm⁻¹, with the largest move of an atom taken as 0.1 Å, the first-order changes of length include +0.10 Å for O–H (0.97 Å long).", "For the three strongest lines, the sites with at least 15% of the kinetic energy are: H2 (96%) in the A1 line at 3567 cm⁻¹; O3 (46%) and O2 (43%) in the A1 line at 535 cm⁻¹; C1 (38%), O2 (25%) and C2 (24%) in the A1 line at 1487 cm⁻¹. An element's sites are numbered in the structure's order.", "The polar mode at 99 cm⁻¹ is so soft that a small error in the forces would move it far.", "Polar modes are given at their transverse frequencies, with only the Raman area that is scattered within about 15 cm⁻¹ of those. Their longitudinal and oblique waves scatter at other frequencies, up to 3640 cm⁻¹, and are left out of the lines, the total and the shares."]}, "run_times": {"this_property": ["r²SCAN+rVV10 finite-difference Γ-point phonons with their ground state (72 atoms, 18 k-points): 12 min on 16 vCPUs (Intel Xeon).", "r²SCAN DFPT permittivity and Born charges with their ground state (72 atoms, 18 k-points, further k-points of its own for the field's response): 48 s on 16 vCPUs (Intel Xeon).", "r²SCAN DFPT Raman tensors and χ⁽²⁾ with their ground state (72 atoms, 2×2×2 k-mesh, further k-points of its own for the field's response): 3.6 min on 16 vCPUs (Intel Xeon).", "Together these used 4.4 vCPU-hours."]}}